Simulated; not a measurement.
{"material": "amorphous SiO₂/largely crystalline HfO₂ with an oxide layer of 50% Mg and 50% Tm, at 3.6×10¹⁴ cations/cm²", "family": "thinner and thicker dipole layers between amorphous silica and largely crystalline hafnia", "design": {"dopant": "Mg", "codopant": "Tm", "share": 50, "cations": 4}, "added_cations_1e14_per_cm2": {"Mg": 1.81, "Tm": 1.81}, "method": "Learned potentials made this structure. NEP89 quenched the two films, and PET-MAD relaxed them, and then, with every mass set to 25 u, melted the middle of the stack at 5000 K, held it at 3200 K for 4.5 ps, cooled it to 1400 K in 9 ps and then to 100 K, and relaxed it. r²SCAN in our DFT code at 500 eV (PAW, Γ point, dipole correction) then relaxed it for up to 12 steps, towards 0.12 eV/Å. Atoms tagged 0 stayed where the potentials put them, and those tagged 2 moved as one body. The undoped stacks' and crystalline oxides' values were calculated beforehand in our DFT code, with the same PAW files. A threshold shift is the vacuum step of a blank, which is the same stack with a layer of HfO₂, less this stack's. The learned potential is poor for open 4f shells, so it melted Lu in place of Tm, and only the DFT relaxation tells the two apart. There Tm is trivalent, with its 4f electrons held in the core, so their levels are left out of the gap. The blank's layer has as many cations as this one. What HSE06 adds to the blank is taken from a blank with eight. No cell was tested for whether bonds still join the silica to the hafnia.", "check_against_measurements": "At this dose the method failed its check. With La, Al and Y, mean shifts from the blank were 0.165 V off, where predicting no shift gives 0.166, though the three came out in the measured order. From the stack with no layer, which wasn't the check's zero, they were 0.05 V off. The measured values were interpolated or scaled from other doses, and the other elements and quantities are unchecked at this one. Measured with Mg alone, in other stacks: −0.2 V (Ritzenthaler et al., ICICDT 2015) and −0.5 V (Sato et al., VLSI Symposium 2008), both at unknown doses. No measured shift was compared for Tm.", "limits": "There is no silicon channel, gate metal or fixed charge, and the layer was put at the interface by hand. The potentials have no explicit long-range electrostatics. PET-MAD's energies favour large dipoles more than r²SCAN's do, so it probably exaggerates differences between layers. The slab's free faces can set its gap. The melt's height is fixed by an assumed volume for each oxide, which the added thickness mostly repeats.", "note": "This is one small glass. Its step scatters from glass to glass by 0.6 to 1.2 V, depending on the layer, so only the mean of many is a prediction. A state's shares are as our DFT code divides it among the atoms, and another division would give other shares.", "caution": "Some of these results are doubtful; see the notes after them.", "zero_of_the_shifts": "The blank only adds HfO₂ to HfO₂, which should shift nothing, yet its vacuum step lies 0.21 ± 0.05 V from that of the stack with no layer, for an unknown cause. So the zero of these shifts is unsure by about that much, and those from the blank were mostly more negative than the measured ones.", "threshold_shift_of_all_cells_V": {"mean": -0.26, "standard_error": 0.084, "cells": 127, "mean_from_the_stack_with_no_layer": -0.047}, "r2SCAN": {"vacuum_step_hafnia_less_silica_eV": -1.738, "slab_gap_eV": 4.412, "highest_filled_state_shares": {"O": 0.95, "Si": 0.02, "Hf": 0.02, "Tm": 0.01, "Mg": 0.0}, "lowest_empty_state_shares": {"O": 0.41, "Si": 0.0, "Hf": 0.55, "Tm": 0.04, "Mg": 0.0}, "threshold_shift_V": 0.067, "largest_force_left_eV_per_angstrom": 0.067, "dopants": {"Mg": {"effective_coordination_number": 3.97, "oxygen_bond_angstrom": 2.007, "share_of_its_oxygens_on_Si": 0.22, "share_of_its_oxygens_on_Hf": 0.78}, "Tm": {"effective_coordination_number": 5.08, "oxygen_bond_angstrom": 2.196, "share_of_its_oxygens_on_Si": 0.27, "share_of_its_oxygens_on_Hf": 0.82}}, "Si_O_Si_bridges": 41, "oxygens_on_one_Si": 14, "O_O_bonds": 0}, "structure_from_the_learned_potentials": {"cell_angstrom": [10.5, 10.5, 28.0], "elements": "O Si O O O O O O O O O O O Si Si Si O O Si Si O O O O Si Si O Si Si O Si O Si O O O O Si O Si Si O O O Si O O O O O Si O O O O O O O Si O Si O Si O O Si Si Si Si O O O Hf O O Hf Hf O O O O O O O O O O O O Hf O O O Hf O Hf O O O O O O Hf O Hf O O Hf Hf Hf O O Hf O O O Hf Hf O O O O Hf O Hf Hf O Hf O Hf O Hf O O Hf Hf O O O Hf O O O Hf O O Tm Mg O Tm Mg O O", "tags": "011001110001000011001101111100011001001110000010100101100001111000110011111211222221112122211112112122211122112122221122112121221122211222111212111111111", "positions_angstrom": [[9.02, 7.674, 6.317], [10.056, 7.871, 11.357], [5.134, 8.319, 11.929], [6.569, 7.898, 8.926], [5.704, 0.952, 7.968], [1.901, 8.612, 12.831], [4.712, 6.217, 15.595], [9.802, 4.374, 10.314], [7.184, 9.766, 6.379], [5.627, 4.313, 5.75], [6.888, 3.154, 7.635], [9.396, 4.542, 12.972], [9.786, 10.264, 6.276], [10.114, 6.482, 6.655], [3.222, 9.884, 6.597], [6.782, 3.162, 6.007], [9.988, 7.499, 12.973], [2.163, 9.794, 10.372], [4.653, 4.762, 7.016], [9.652, 3.538, 6.291], [5.68, 6.066, 10.618], [1.692, 6.289, 14.104], [3.261, 10.345, 8.149], [5.74, 2.694, 10.025], [5.883, 6.202, 14.349], [2.055, 6.309, 10.068], [2.322, 1.924, 9.838], [0.997, 7.663, 13.814], [9.175, 4.836, 8.913], [6.327, 1.685, 5.516], [5.993, 0.391, 6.444], [7.191, 9.968, 10.463], [1.473, 9.827, 11.84], [0.166, 2.249, 6.15], [3.303, 5.57, 6.592], [2.143, 4.653, 10.018], [5.41, 5.811, 7.982], [2.508, 6.942, 7.009], [1.77, 0.71, 12.555], [5.041, 2.124, 11.389], [7.787, 8.75, 9.613], [2.224, 7.022, 8.601], [3.272, 8.268, 6.516], [9.987, 6.098, 8.247], [8.67, 9.215, 6.807], [1.891, 0.118, 5.975], [0.665, 6.893, 10.697], [4.352, 3.371, 7.853], [3.99, 6.038, 18.056], [10.084, 5.055, 5.844], [0.534, 0.724, 6.679], [9.146, 2.246, 11.815], [1.067, 7.062, 6.297], [10.421, 9.459, 11.418], [6.236, 1.799, 12.482], [8.748, 9.251, 8.429], [8.274, 3.358, 5.435], [9.363, 3.619, 7.874], [5.638, 2.512, 8.441], [3.748, 3.126, 11.666], [5.132, 6.804, 17.107], [4.889, 5.977, 13.079], [9.9, 3.66, 11.739], [4.597, 10.316, 5.876], [0.81, 0.624, 8.308], [6.348, 6.304, 9.182], [2.349, 3.226, 10.805], [4.706, 6.788, 11.69], [2.168, 0.381, 9.198], [7.698, 5.417, 9.177], [6.897, 4.988, 14.606], [3.221, 6.734, 11.084], [1.142, 2.043, 13.868], [7.782, 2.503, 15.057], [7.157, 8.917, 18.978], [1.89, 0.847, 22.132], [6.003, 10.043, 11.98], [0.093, 9.127, 18.574], [3.64, 7.246, 22.564], [3.639, 10.053, 22.505], [7.138, 10.055, 22.512], [7.141, 1.996, 22.563], [3.64, 4.804, 22.51], [9.201, 1.473, 17.596], [7.162, 3.571, 18.885], [5.274, 8.376, 16.982], [8.88, 4.85, 20.556], [7.548, 10.101, 13.398], [8.889, 7.572, 20.748], [8.889, 0.85, 22.135], [5.388, 10.098, 20.551], [6.83, 0.613, 17.671], [1.076, 3.28, 11.959], [3.327, 2.398, 16.964], [2.689, 2.111, 15.103], [1.89, 6.098, 22.137], [9.304, 6.474, 15.625], [8.795, 4.01, 16.919], [8.879, 10.099, 20.55], [0.091, 3.402, 15.123], [7.138, 4.806, 22.518], [5.389, 4.85, 20.555], [5.391, 0.849, 22.136], [0.273, 3.792, 18.867], [5.348, 4.469, 18.502], [3.959, 0.628, 17.68], [3.64, 1.994, 22.562], [0.141, 3.435, 21.036], [8.239, 1.478, 13.418], [10.414, 7.616, 16.941], [1.888, 4.846, 20.554], [5.341, 3.12, 16.936], [3.642, 8.684, 21.034], [1.891, 2.32, 20.745], [5.39, 7.571, 20.751], [1.887, 10.095, 20.549], [1.753, 5.398, 18.452], [7.348, 2.453, 17.019], [0.138, 10.054, 22.502], [0.141, 7.246, 22.562], [4.525, 0.605, 11.19], [3.555, 3.544, 18.898], [0.14, 8.683, 21.032], [6.434, 5.988, 17.66], [7.14, 3.44, 21.039], [8.654, 10.087, 18.271], [7.141, 7.248, 22.565], [3.641, 3.435, 21.036], [1.53, 1.514, 17.566], [0.119, 2.86, 17.097], [0.142, 1.995, 22.561], [8.889, 6.1, 22.14], [5.392, 2.322, 20.75], [8.799, 9.004, 16.635], [5.35, 9.785, 18.363], [5.391, 6.099, 22.14], [8.89, 2.323, 20.748], [0.139, 4.804, 22.508], [3.625, 8.874, 19.002], [8.845, 4.67, 14.911], [0.449, 8.5, 15.103], [1.89, 7.569, 20.747], [10.35, 6.234, 18.411], [7.14, 8.689, 21.036], [6.711, 7.564, 14.334], [10.024, 0.956, 14.171], [2.051, 10.128, 18.418], [8.824, 4.996, 18.61], [2.039, 4.211, 16.848], [8.544, 8.474, 14.546], [2.673, 5.82, 15.619], [1.821, 6.949, 17.04], [8.617, 7.761, 10.638]]}, "structure_after_r2SCAN": {"cell_angstrom": [10.5, 10.5, 28.0], "elements": "O Si O O O O O O O O O O O Si Si Si O O Si Si O O O O Si Si O Si Si O Si O Si O O O O Si O Si Si O O O Si O O O O O Si O O O O O O O Si O Si O Si O O Si Si Si Si O O O Hf O O Hf Hf O O O O O O O O O O O O Hf O O O Hf O Hf O O O O O O Hf O Hf O O Hf Hf Hf O O Hf O O O Hf Hf O O O O Hf O Hf Hf O Hf O Hf O Hf O O Hf Hf O O O Hf O O O Hf O O Tm Mg O Tm Mg O O", "tags": "011001110001000011001101111100011001001110000010100101100001111000110011111211222221112122211112112122211122112122221122112121221122211222111212111111111", "positions_angstrom": [[9.02, 7.674, 6.317], [10.008, 7.85, 11.319], [5.076, 8.316, 11.858], [6.569, 7.898, 8.926], [5.704, 0.952, 7.968], [1.812, 8.691, 12.856], [4.578, 6.231, 15.532], [9.739, 4.291, 10.318], [7.184, 9.766, 6.379], [5.627, 4.313, 5.75], [6.888, 3.154, 7.635], [9.372, 4.858, 12.921], [9.786, 10.264, 6.276], [10.114, 6.482, 6.655], [3.222, 9.884, 6.597], [6.782, 3.162, 6.007], [9.921, 7.596, 12.954], [2.178, 9.776, 10.359], [4.653, 4.762, 7.016], [9.652, 3.538, 6.291], [5.644, 6.056, 10.598], [1.585, 6.35, 14.092], [3.261, 10.345, 8.149], [5.751, 2.715, 10.015], [5.768, 6.192, 14.316], [2.012, 6.295, 10.048], [2.285, 1.929, 9.86], [0.899, 7.732, 13.823], [9.175, 4.836, 8.913], [6.327, 1.685, 5.516], [5.993, 0.391, 6.444], [7.176, 9.984, 10.444], [1.395, 9.828, 11.772], [0.166, 2.249, 6.15], [3.303, 5.57, 6.592], [2.098, 4.649, 9.959], [5.41, 5.811, 7.982], [2.508, 6.942, 7.009], [1.55, 0.756, 12.435], [5.003, 2.179, 11.358], [7.774, 8.756, 9.604], [2.224, 7.022, 8.601], [3.272, 8.268, 6.516], [9.987, 6.098, 8.247], [8.67, 9.215, 6.807], [1.891, 0.118, 5.975], [0.608, 6.842, 10.695], [4.352, 3.371, 7.853], [3.759, 6.054, 17.93], [10.084, 5.055, 5.844], [0.534, 0.724, 6.679], [9.354, 2.384, 12.262], [1.067, 7.062, 6.297], [10.381, 9.43, 11.276], [6.205, 1.855, 12.434], [8.748, 9.251, 8.429], [8.274, 3.358, 5.435], [9.363, 3.619, 7.874], [5.638, 2.512, 8.441], [3.734, 3.189, 11.63], [4.947, 6.833, 17.044], [4.803, 5.98, 13.033], [9.948, 3.838, 11.837], [4.597, 10.316, 5.876], [0.81, 0.624, 8.308], [6.348, 6.304, 9.182], [2.312, 3.256, 10.807], [4.651, 6.781, 11.645], [2.168, 0.381, 9.198], [7.698, 5.417, 9.177], [6.732, 4.924, 14.555], [3.156, 6.729, 11.078], [0.749, 1.906, 13.806], [7.486, 2.392, 15.069], [6.876, 8.941, 18.921], [1.603, 0.89, 22.074], [5.904, 10.041, 11.895], [-0.187, 9.135, 18.572], [3.352, 7.289, 22.505], [3.352, 10.096, 22.446], [6.851, 10.098, 22.454], [6.854, 2.039, 22.504], [3.353, 4.847, 22.451], [8.933, 1.493, 17.568], [6.885, 3.602, 18.833], [5.027, 8.408, 16.92], [8.593, 4.893, 20.498], [7.314, 10.086, 13.385], [8.602, 7.614, 20.69], [8.602, 0.892, 22.076], [5.101, 10.141, 20.492], [6.563, 0.65, 17.669], [1.094, 3.41, 11.99], [3.033, 2.396, 16.868], [2.295, 2.016, 15.072], [1.603, 6.141, 22.078], [9.134, 6.52, 15.582], [8.543, 4.037, 16.839], [8.592, 10.142, 20.492], [-0.258, 3.316, 15.024], [6.851, 4.849, 22.459], [5.102, 4.893, 20.497], [5.104, 0.892, 22.077], [-0.017, 3.804, 18.805], [5.064, 4.494, 18.441], [3.685, 0.636, 17.572], [3.352, 2.037, 22.504], [-0.146, 3.478, 20.978], [8.038, 1.446, 13.481], [10.195, 7.636, 16.942], [1.6, 4.889, 20.495], [5.052, 3.14, 16.895], [3.355, 8.727, 20.975], [1.604, 2.362, 20.686], [5.103, 7.614, 20.692], [1.6, 10.138, 20.491], [1.492, 5.367, 18.399], [7.07, 2.476, 17.003], [-0.15, 10.096, 22.443], [-0.146, 7.289, 22.504], [4.462, 0.67, 11.152], [3.244, 3.618, 18.835], [-0.147, 8.726, 20.974], [6.219, 6.016, 17.648], [6.853, 3.482, 20.981], [8.377, 10.108, 18.229], [6.854, 7.29, 22.506], [3.354, 3.478, 20.978], [1.275, 1.578, 17.601], [-0.162, 2.858, 17.039], [-0.146, 2.038, 22.503], [8.601, 6.143, 22.081], [5.105, 2.364, 20.692], [8.585, 9.037, 16.601], [5.074, 9.818, 18.302], [5.104, 6.142, 22.082], [8.603, 2.366, 20.69], [-0.148, 4.847, 22.449], [3.36, 8.91, 18.949], [8.69, 4.762, 14.84], [0.326, 8.525, 15.129], [1.603, 7.612, 20.688], [10.089, 6.239, 18.369], [6.852, 8.731, 20.978], [6.645, 7.52, 14.321], [9.756, 0.683, 14.266], [1.775, 10.146, 18.343], [8.551, 5.019, 18.545], [1.745, 4.218, 16.754], [8.448, 8.561, 14.498], [2.511, 5.86, 15.627], [1.585, 6.959, 17.048], [8.561, 7.736, 10.628]]}, "notes_on_the_results": {"known_limit": "Where our DFT code holds a lanthanide's 4f shell in the core, it uses pslibrary's PAW files with an added f projector. That projector was set by agreement with VASP, so a repeat in VASP isn't wholly independent. "}, "run_times": ["melt and quench of 2 cells with the learned potential PET-MAD, 64 runs (153 atoms): 1,889 to 3,567 s each on 4 vCPUs (AMD EPYC, Intel Xeon).", "r²SCAN relaxation in our DFT code, 128 runs (153 atoms): 100 to 646 s each on 16 vCPUs (AMD EPYC, Intel Xeon).", "HSE06 single point in our DFT code, 4 runs (153 atoms): 414 to 759 s each on 16 vCPUs (AMD EPYC)."]}